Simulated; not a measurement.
{"formula": "Ca2ScSbO6", "space_group": "P2_1/c", "property": "point defect", "of": {"defect": "Mg on Sc's site"}, "method": {"name": "HSE06 supercell at one k-point, with the atoms held where r²SCAN left them after a search in PBEsol, and corrected for its size", "program": "VASP 6.6.1, with our DFT code for the band gap and the permittivities, and pydefect 0.10.1 for the correction", "known_error": "Only two deep acceptors' levels were checked, which were 0.06 and 0.13 eV deeper than measured; it binds localised holes less deeply than our study in r²SCAN, by up to 2 eV in the widest gaps."}, "notes": ["Charges from +3 to −1 were calculated, in a supercell of 80 atoms whose images lie 11.0 Å apart. There, at one mean-value k-point, away from Γ, VASP relaxed 15 defect structures with PBEsol, and then, with r²SCAN, the best at each charge that the defect held. A relaxation stops, often at its first step in the second functional, once it is predicted to gain under 4 meV more in the first or 8 meV in the second, and that gain is counted. One that runs out of steps may have up to 50 meV left. The size correction (after Kumagai and Oba) uses a static permittivity of 16 to 21 by axis.", "VASP then ran HSE06 on three of the defect's structures and on the perfect cell, with the atoms held. Those are the states that were stable in r²SCAN or might become so, and the hybrid hasn't tested any other charge. The valence-band top is the perfect cell's highest level, moved by r²SCAN's step from its k-point to the true top, and the gap of 5.8 eV is HSE06's by our DFT code. These values leave out spin–orbit coupling, which hardly changes the ground state's gap.", "This Mg has no valence electron left to give once the defect's charge is −1, so at +1 the further holes are on the host's atoms. Only the nearest neighbours are listed, so longer bonds may be left out.", "The remaining notes are on the crystal's structure and ground state.", "The gap in r²SCAN is typically 20 to 30% too narrow, by our tests."], "caution": "Some of these results are doubtful; see the notes after them.", "structure": {"cell": {"a": 5.49, "b": 5.643, "c": 9.582, "beta": 124.96}, "sites": [["Ca", "4e", 0.2624, 0.05, 0.7497], ["Sc", "2a", 0, 0, 0], ["Sb", "2d", 0.5, 0, 0.5], ["O", "4e", 0.1615, 0.0329, 0.2574], ["O", "4e", 0.2583, 0.6974, 0.049], ["O", "4e", 0.3582, 0.211, 0.0519]], "relaxed_in": "r²SCAN", "starting_structure": "a calculated one from the Materials Project"}, "values": {"host_band_gap_eV": 5.78, "stable_charges": [1, -1], "transition_levels": [{"charges": "+1/-1", "above_valence_band_eV": 0.89, "below_conduction_band_eV": 4.9}]}, "ground_state": {"method": "r²SCAN", "program": "our DFT code", "energy_above_hull_meV_per_atom": 0, "magnetic_order": "none"}, "notes_on_the_results": {"notes": ["As the Fermi level rises through the gap, the defect's charge goes from +1 to −1. (+1/−1) lies 0.89 eV above the valence-band top and 4.90 eV below the conduction-band bottom. It takes more than one electron at once (negative U), and there the charge 0 lies 0.24 eV higher.", "Counting from the valence-band top, the study from r²SCAN's energies, in the same gap, has (+1/0) unsettled at 0.43 eV; (0/−1) at 1.10 eV. That study's energy at a charge of 0 isn't plain r²SCAN's, whose self-interaction tends to spread a carrier. The trapped hole's energy is taken from its orbital, as calculated in the same structure without that carrier.", "At a charge of −1, it has 6 O at 2.10 Å, where Sc had 6 O at 2.10 Å. At a charge of +1, it has 6 O at 1.95 to 2.13 Å, where Sc had 6 O at 2.10 Å, and lies 0.3 Å off the site, and one O atom has moved 1.1 Å off its site, and two O have formed a bond of 1.52 Å.", "At a charge of +1, HSE06 leaves a force of 1.0 eV/Å, net of any in the perfect cell, on an atom, so that state might gain up to some tenths of an eV by relaxing. With self-interaction taken out, the study in r²SCAN traps a hole 1.10 eV from the valence-band top, at a charge of 0. Methods can differ by half an eV or more on such a carrier, even on one structure.", "HSE06 often makes so wide a gap too narrow, by a few tenths of an eV or, in the widest, by over 2 eV, so levels may lie further from one edge or both than is given, and one just inside the true gap may be missed."]}, "run_times": {"this_property": ["Our DFT code, r²SCAN single point (20 atoms, 36 k-points): 13 s on 4 vCPUs (AMD EPYC).", "Our DFT code, HSE06 single point with band energies (20 atoms, 24 k-points, bands at 1 k-point): 56 s on 16 vCPUs (AMD EPYC).", "Our DFT code, r²SCAN single point with band energies (20 atoms, 72 k-points, bands at 4 k-points): 20 s on 4 vCPUs (AMD EPYC).", "Our DFT code, r²SCAN DFPT Γ-point phonons, permittivity and Born charges with their ground state (20 atoms, 36 k-points, further k-points of its own for the field's response): 42 s on 16 vCPUs (AMD EPYC).", "pydefect, finite-size charge corrections, 22 runs: 2 to 4 s each on 4 vCPUs, summing to 57 s.", "Its runs, timed or not, include those on the perfect crystal, and the semilocal search for the defect's structures."]}}